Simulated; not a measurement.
{"formula": "Be2Am2SiO7", "space_group": "P-42_1m", "property": "refractive index and optical absorption", "method": {"name": "r²SCAN by independent particles, moved to HSE06's gap, without excitons, local fields, phonons or spin–orbit coupling", "program": "dft", "known_error": "We have no test on magnets, and in our tests on 54 other crystals with direct gaps over 1.2 eV, it missed the refractive index measured below the gap by 3% on average."}, "notes": ["Spin–orbit coupling, which is left out, splits a partly filled f shell, and may change the gap and this spectrum markedly.", "The onsets share the error of HSE06's gap. We have no test on such magnets, and in our tests on four magnetic dioxides of actinides HSE06 missed the measured gap by 0.3 eV on average.", "The remaining notes are on the crystal's structure and ground state.", "Nearly all the compounds of Am from which the hull is built are copies of like elements' compounds, so a missing competing phase is likelier than usual.", "A partly filled 5f shell has several states in r²SCAN, and a calculation can end in one that is up to 0.1 eV per atom above the lowest, with another gap and another ranking of the magnetic orders. In our tests against measurement, r²SCAN bound trivalent americium too weakly, by about 0.8 eV for each Am atom, and tetravalent by 0.4. So it can make americium divalent where it really isn't.", "The ground state's moments on americium are the spins alone, without the orbital moments that spin–orbit coupling brings. In trivalent americium, the usual kind, the orbital moment cancels the spin, so americium may really have no moment.", "r²SCAN puts the filled 5f levels of americium too high and the empty ones too low, so the real gap may be much wider than r²SCAN's, as it was by 1.5 to 2 eV in our tests of three dioxides.", "The ground state's band edges weren't searched for again with spin–orbit coupling, so its gap with that may be too wide. The ground state's two gaps alone don't show whether spin–orbit coupling has inverted the bands.", "With spin–orbit coupling a gap in r²SCAN is usually too narrow, unless the bands are inverted, so it needn't be nearer the real one than the gap without.", "r²SCAN can choose the wrong magnetic order, or give one to a crystal that really has none."], "caution": "Some of these results are doubtful; see the notes after them.", "values": {"refractive_index_at_long_wavelengths": 1.87, "electronic_permittivity": 3.5, "refractive_index_at_589_nm": 1.91, "refractive_index_at_589_nm_by_polarisation": {"across c": 1.93, "along c": 1.85}, "birefringence_at_long_wavelengths": 0.068, "birefringence_at_589_nm": 0.088, "abbe_number": 28, "onset_of_direct_absorption_at_1_per_μm_eV": 3.29, "onset_above_band_gap_eV": 0.04, "onset_of_direct_absorption_at_10_per_μm_eV": 3.35, "direct_absorption_at_589_nm_per_μm": 0, "efficiency_of_an_ideal_solar_cell_0.5_μm_thick_by_direct_absorption_percent": 2.2}, "structure": {"cell": {"a": 7.437, "c": 4.89}, "sites": [["Be", "4e", 0.1359, 0.6359, 0.0362], ["Am", "4e", 0.3393, 0.8393, 0.495], ["Si", "2a", 0, 0, 0], ["O", "2c", 0, 0.5, 0.1665], ["O", "4e", 0.142, 0.642, 0.7118], ["O", "8f", 0.0792, 0.8365, 0.1886]], "relaxed_in": "r²SCAN", "starting_structure": "a guess, made by putting other elements into another crystal's structure, with its cell estimated from like compounds, by learned potentials and a fit to DFT's volumes"}, "ground_state": {"method": "r²SCAN", "program": "dft", "energy_above_hull_meV_per_atom": 4, "magnetic_order": "antiferromagnetic"}, "notes_on_the_results": {"notes": ["Every transition is moved up by 2.61 eV, which makes the least direct gap 3.29 eV, as in HSE06. The band gap in HSE06 is 3.26 eV, and without phonons nothing is absorbed between the two.", "The transition across r²SCAN's least direct gap is forbidden or nearly so: its Kane energy 2|p|²/m is under 0.01 eV. No transition at that point up to 3.0 eV higher has a mean Kane energy of 1 eV. But absorption is strong just above that gap, so the transition across the least direct gap doesn't describe the edge.", "The polarisations' onsets lie close together: their spread, from where one reaches 1 per μm to where all do, is 0.06 eV.", "Up to 10 eV, the mean ε₂, smoothed by 0.1 eV, has peaks of 1.0 at 3.4 eV, 1.6 at 6.6 eV and 1.4 at 7.4 eV.", "The shift exceeds the gap that it corrects, so the strength of the absorption near the edge is uncertain. Where that absorption is strong, the index is uncertain too, even at long wavelengths. In a magnet one shift for all transitions is crude, and those within an ion's own shell, which colour many such crystals, are missing. Its magnetic order, with its orbitals, has less symmetry than the given structure, and so adds to any difference between polarisations. Domains, or warmth, would average that part out. With Am, spin–orbit coupling could lower the edge by anything from almost nothing to about 1.2 eV, and no value from this spectrum is corrected for that. If p, d or f levels of Am form a band edge, spin–orbit coupling mixes them, which can brighten a weak or forbidden transition, though not one that parity forbids. r²SCAN misplaces the f levels of Am, so the transitions from or to them are unreliable."]}, "run_times": {"this_property": ["HSE06 single point with band energies, 2 runs (48 atoms, 3×3×3 k-mesh, bands at 6 k-points, spin-polarised): 20 to 26 min each on 32 vCPUs (Intel Xeon).", "PBEsol+U single point, 2 runs (48 atoms, 4 k-points, spin-polarised): 47 to 99 s each on 4 vCPUs (Intel Xeon).", "PBEsol+U search for the lowest filling of the orbitals (48 atoms, 4 k-points, spin-polarised, light settings): 5.7 min on 4 vCPUs (Intel Xeon).", "r²SCAN single point with independent-particle optics, 2 runs (48 atoms, 72 k-points, spin-polarised): 11 min (1 k-point for the optics, 155 empty bands) and 50 min (221 empty bands, k·p interpolation between the k-points) on 16 vCPUs (Intel Xeon).", "Together these used 41 vCPU-hours."]}}